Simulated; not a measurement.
{"formula": "LaRhPdSbAs", "space_group": "P4/nmm", "property": "relaxed structure and formation energy", "method": {"name": "r²SCAN", "program": "dft", "known_error": "On compounds other than oxides and halides in our tests, it missed measured formation enthalpies by 0.06 eV per atom and volumes by 1.6% on average. Its competing phases and elements may have used any of our builds. Put on one zero, their energies agreed within 0.13 meV per atom in nine of ten, but about one magnetic run in fifty ended in another state."}, "notes": ["A learned potential took the relaxation's first steps, and DFT finished it. No distortion of lower symmetry was looked for, except any that an order of spins or orbitals brings, so the crystal may be unstable against one.", "The values with spin–orbit coupling rest on a further run, with no atom moved. All the others leave it out.", "The hull is built from a list of measured and predicted phases of these elements, in the same method. Most of those were relaxed by a learned potential and then loosely by DFT, which in a few left the potential's cell as it was.", "In our tests the cohesive energies of 22 transition metals missed by 0.4 eV per atom on average, and a compound carries its elements' errors in proportion.", "The states at the Fermi level are averaged over about 0.1 eV.", "Our list of phases has no other structure of this formula, so none was compared."], "values": {"formation_energy_eV_per_atom": -0.988, "energy_above_hull_meV_per_atom": 60, "cohesive_energy_eV_per_atom": 4.77, "band_gap_eV": 0.0, "states_at_fermi_level_per_eV_per_atom": 0.39, "unenhanced_sommerfeld_coefficient_mJ_per_K2_per_mol_of_atoms": 0.91, "density_g_per_cm3": 8.74, "volume_Å3_per_atom": 20.71, "magnetic_order": "none", "formation_energy_with_spin_orbit_eV_per_atom": -0.984, "band_gap_with_spin_orbit_eV": 0.0, "states_at_fermi_level_with_spin_orbit_per_eV_per_atom": 0.39, "dimensions_of_bonding": 3, "is_polar": false, "nearest_neighbours_Å": {"Rh–As": 2.43, "Rh–Sb": 2.62, "Pd–As": 2.63, "La–Pd": 3.26}, "neighbours": {"La": "4 Pd at 3.26 Å, 4 As at 3.33 Å, 4 Rh at 3.48 Å and 4 Sb at 3.56 Å [1 more As at 3.72 Å]", "Rh": "1 As at 2.43 Å, 4 Sb at 2.62 Å and 4 La at 3.48 Å", "Pd": "4 As at 2.63 Å, 4 Pd at 3.18 Å and 4 La at 3.26 Å [PdAs₄ tetrahedron, angles 106 to 118°]", "Sb": "4 Rh at 2.62 Å, 4 Sb at 3.18 Å and 4 La at 3.56 Å [distorted cuboctahedron]", "As": "1 Rh at 2.43 Å, 4 Pd at 2.63 Å and 4 La at 3.33 Å"}, "lowest_mixture_of_other_formulas": [{"formula": "LaPdAs", "space_group": "P6_3/mmc", "share_of_atoms": 0.6, "formation_energy_eV_per_atom": -1.398, "structure_is_from": "the Materials Project"}, {"formula": "RhSb", "space_group": "Pnma", "share_of_atoms": 0.4, "formation_energy_eV_per_atom": -0.524, "structure_is_from": "the Materials Project"}], "energy_above_that_mixture_meV_per_atom": 60}, "structure": {"origin_choice": 2, "cell": {"a": 4.492, "c": 10.263}, "sites": [["La", "2c", 0.25, 0.25, 0.2305], ["Rh", "2c", 0.25, 0.25, 0.631], ["Pd", "2a", 0.75, 0.25, 0], ["Sb", "2b", 0.75, 0.25, 0.5], ["As", "2c", 0.25, 0.25, 0.8675]], "relaxed_in": "r²SCAN", "before_relaxation": {"source": "a calculated one from the Open Quantum Materials Database", "space_group": "P4/nmm", "origin_choice": 2, "cell": {"a": 4.504, "c": 10.377}, "sites": [["La", "2c", 0.25, 0.25, 0.2318], ["Rh", "2c", 0.25, 0.25, 0.6329], ["Pd", "2a", 0.75, 0.25, 0], ["Sb", "2b", 0.75, 0.25, 0.5], ["As", "2c", 0.25, 0.25, 0.8679]]}}, "notes_on_the_results": {"notes": ["Through its 4 As, La shares edges with 4 La and 4 Pd, and corners with 4 La (La–As–La 145°) and 8 Pd. Through its 4 As, Pd shares edges with 4 La and 4 Pd, and corners with 8 La and 4 Pd (Pd–As–Pd 118°). That count leaves out Rh and Sb.", "The formation energy is relative to double hcp La, fcc Rh, fcc Pd (ferromagnetic in r²SCAN, unlike the real metal; the moments lower that metal by about 10 meV per Pd atom), rhombohedral Sb and black As (not its usual form).", "No lower state came from starting with parallel or opposed spins."]}, "run_times": {"relaxation_and_ground_state": ["The learned potential PET-MAD, first guess at the structure, which DFT may not use (10 atoms): 14 s on 4 vCPUs (AMD EPYC).", "r²SCAN single point, 8 runs (10 atoms): from 10 s (196 k-points, light settings) to 29 s (192 k-points, spin-polarised, light settings) on 4 vCPUs (Intel Xeon), summing to 2.6 min.", "r²SCAN single point, 4 runs (20 atoms, spin-polarised, light settings): from 17 s (98 k-points) to 39 s (96 k-points) on 16 vCPUs (Intel Xeon), summing to 1.8 min.", "r²SCAN relaxation (10 atoms, 192 k-points, 6 steps): 21 s on 16 vCPUs (Intel Xeon).", "r²SCAN single point with band energies (10 atoms, 216 k-points, bands at 121 k-points): 12 s on 16 vCPUs (Intel Xeon).", "r²SCAN single point with density of states (10 atoms, 147 k-points, 1,176-point k-mesh for the density of states): 11 s on 16 vCPUs (Intel Xeon).", "r²SCAN+SOC single point with density of states (10 atoms, 147 k-points, 1,176-point k-mesh for the density of states): 42 s on 16 vCPUs (Intel Xeon).", "Together these used 64 vCPU-minutes."]}}